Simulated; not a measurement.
{"formula": "Ag2In6Sn", "space_group": "C2/m", "property": "relaxed structure and formation energy", "method": {"name": "r²SCAN", "program": "dft", "known_error": "On alloys and other crystals with few anions or none in our tests, it missed measured formation enthalpies by 0.05 eV per atom and volumes by 1.5% on average. Its competing phases and elements may have used any of our builds. Put on one zero, their energies agreed within 0.13 meV per atom in nine of ten, but about one magnetic run in fifty ended in another state."}, "notes": ["A learned potential took the relaxation's first steps, and DFT finished it. No distortion of lower symmetry was looked for, except any that an order of spins or orbitals brings, so the crystal may be unstable against one.", "The values with spin–orbit coupling rest on a further run, with no atom moved. All the others leave it out.", "The hull is built from a list of measured and predicted phases of these elements, in the same method. Most of those were relaxed by a learned potential and then loosely by DFT, which in a few left the potential's cell as it was.", "In our tests the cohesive energies of 22 transition metals missed by 0.4 eV per atom on average, and a compound carries its elements' errors in proportion.", "The states at the Fermi level are averaged over about 0.1 eV.", "A label such as In1 counts that element's sites, in the structure's order.", "The formation energy is relative to fcc Ag, tetragonal In and grey Sn.", "Our list of phases has no other structure of this formula, so none was compared.", "r²SCAN puts grey tin, the reference for Sn, about 0.1 eV per atom too far below white tin, the metal (against the real difference in Mehl et al., arXiv:2010.07168). So a metal's formation energy can be about 0.1 eV too high for each Sn atom, as our fit to measured intermetallics also finds, with a wide scatter. That changes its energy above the hull only where elemental Sn is a competing phase."], "structure": {"cell": {"a": 8.752, "b": 4.587, "c": 11.855, "beta": 103.25}, "sites": [["Ag", "4i", 0.503, 0, 0.3719], ["In", "4i", 0.1312, 0, 0.2727], ["In", "4i", 0.1644, 0, 0.5768], ["In", "4i", 0.3727, 0, 0.1196], ["Sn", "2a", 0, 0, 0]], "relaxed_in": "r²SCAN", "before_relaxation": {"source": "a calculated one from the Alexandria database", "space_group": "C2/m", "cell": {"a": 8.654, "b": 4.741, "c": 12.072, "beta": 103.99}, "sites": [["Ag", "4i", 0.482, 0, 0.3687], ["In", "4i", 0.1147, 0, 0.2735], ["In", "4i", 0.1757, 0, 0.574], ["In", "4i", 0.3709, 0, 0.1154], ["Sn", "2a", 0, 0, 0]]}}, "values": {"formation_energy_eV_per_atom": 0.025, "energy_above_hull_meV_per_atom": 68, "cohesive_energy_eV_per_atom": 2.57, "band_gap_eV": 0.0, "states_at_fermi_level_per_eV_per_atom": 0.37, "unenhanced_sommerfeld_coefficient_mJ_per_K2_per_mol_of_atoms": 0.86, "density_g_per_cm3": 7.34, "volume_Å3_per_atom": 25.74, "magnetic_order": "none", "formation_energy_with_spin_orbit_eV_per_atom": 0.024, "band_gap_with_spin_orbit_eV": 0.0, "states_at_fermi_level_with_spin_orbit_per_eV_per_atom": 0.37, "dimensions_of_bonding": 3, "is_polar": false, "nearest_neighbours_Å": {"Ag–In": 2.83, "In–Sn": 3.04}, "neighbours": {"Ag": "9 In at 2.83 to 3.40 Å and 1 Ag at 3.05 Å", "In1": "3 Ag (2 at 2.92 and 1 at 3.20 Å), 7 In at 3.09 to 3.55 Å and 1 Sn at 3.17 Å", "In2": "5 Ag (1 at 2.83, 2 at 2.86 and 2 at 3.40 Å) and 7 In at 3.03 to 3.55 Å", "In3": "1 Ag at 2.95 Å, 3 Sn (2 at 3.04 and 1 at 3.25 Å) and 3 In (1 at 3.09 and 2 at 3.43 Å)", "Sn": "8 In (4 at 3.04, 2 at 3.17 and 2 at 3.25 Å)"}, "lowest_mixture_of_other_formulas": [{"formula": "AgIn2", "space_group": "Fm-3m", "share_of_atoms": 0.667, "formation_energy_eV_per_atom": -0.066, "structure_is_by_analogy": true}, {"formula": "In", "share_of_atoms": 0.222}, {"formula": "Sn", "share_of_atoms": 0.111}], "energy_above_that_mixture_meV_per_atom": 68}, "notes_on_the_results": {"notes": ["The AgIn₂ in the mixture lies 19 meV per atom below a measured form, which is in space group I4/mcm (COD 1509415).", "No moments survive from a start with parallel spins."]}, "run_times": {"relaxation_and_ground_state": ["The learned potential PET-MAD, first guess at the structure, which DFT may not use (9 atoms): 17 s on 4 vCPUs (AMD EPYC).", "r²SCAN single point, 2 runs (9 atoms): 12 s (50 k-points, spin-polarised) and 15 s (180 k-points, light settings) on 4 vCPUs (AMD EPYC).", "r²SCAN single point, 2 runs (9 atoms): 9 s (180 k-points, spin-polarised, light settings) and 12 s (405 k-points) on 16 vCPUs (AMD EPYC).", "r²SCAN relaxation, 2 runs (9 atoms): 17 s (192 k-points, 6 steps) and 42 s (405 k-points, 9 steps) on 16 vCPUs (AMD EPYC).", "r²SCAN single point with band energies (9 atoms, 200 k-points, bands at 287 k-points): 16 s on 16 vCPUs (AMD EPYC).", "r²SCAN single point with density of states (9 atoms, 100 k-points, 800-point k-mesh for the density of states): 14 s on 16 vCPUs (AMD EPYC).", "r²SCAN+SOC single point with density of states (9 atoms, 100 k-points, 800-point k-mesh for the density of states): 35 s on 16 vCPUs (AMD EPYC).", "Together these used 42 vCPU-minutes."]}}